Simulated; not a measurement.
{"formula": "MgFeRh", "space_group": "P4/nmm", "property": "plasma frequency and Fermi velocity", "method": {"name": "r²SCAN", "program": "The DFT code and BoltzTraP2 26.3.1", "known_error": "In our tests on 28 metals, its plasma frequencies missed the measured ones by 13% in the median and were mostly too high, most of all in the magnets Fe and FeSn, at 1.7 and 2.6 times the measured."}, "notes": ["BoltzTraP2 interpolated the bands from 225 irreducible k-points. The sums over the Fermi surface are at 300 K, without spin–orbit coupling. The plasma frequency is Drude's, unscreened. All electrons are taken to have one mean free path λ, which isn't calculated. Correlations that make electrons heavier are left out.", "These are the figures of the magnetic order that is given, and can change much with that order.", "The remaining notes are on the crystal's structure and ground state.", "r²SCAN puts the magnetic metals Cr, Fe and Co too low in energy beside many of their compounds, so one that has been made can seem unstable, most of all where that element is among its competing phases.", "r²SCAN can give a metal moments that are too large, or that the real one lacks, and can choose the wrong order."], "values": {"plasma_frequency_eV": 4.85, "rms_fermi_velocity_1e5_m_per_s": 6.54, "resistivity_times_mean_free_path_1e-16_ohm_m2": 15.3, "lowest_plasma_frequency_eV": 4.79, "highest_plasma_frequency_eV": 4.88, "resistivity_times_mean_free_path_along_best_axis_1e-16_ohm_m2": 13.7, "resistivity_times_mean_free_path_along_worst_axis_1e-16_ohm_m2": 19.9, "spin_polarisation_of_current_percent": 70}, "structure": {"origin_choice": 2, "cell": {"a": 3.008, "c": 9.961}, "sites": [["Mg", "2c", 0.25, 0.25, 0.121], ["Fe", "2c", 0.25, 0.25, 0.426], ["Rh", "2c", 0.25, 0.25, 0.7151]], "relaxed_in": "r²SCAN", "starting_structure": "a calculated one from the Open Quantum Materials Database"}, "ground_state": {"method": "r²SCAN", "program": "dft", "energy_above_hull_meV_per_atom": 39, "magnetic_order": "ferromagnetic"}, "notes_on_the_results": {"notes": ["The plasma frequency is 4.88 eV in the ab plane and 4.79 along c, with a root mean square of 4.85.", "The resistivity times λ is 13.7 × 10⁻¹⁶ Ω m² in the ab plane and 19.9 along c, with a harmonic mean of 15.3.", "The mean plasma frequency is 4.47 eV for the majority spin and 1.89 eV for the minority spin, which add in squares. In these sums the two spins have 0.15 and 0.16 states per eV and atom, with root-mean-square velocities of 8.67 and 3.54 × 10⁵ m/s. With one relaxation time, the current's spin polarisation is 70%, in favour of the majority spin."]}, "run_times": {"this_property": ["r²SCAN single point with band energies (6 atoms, 1,024 k-points, bands at 90 k-points, spin-polarised): 27 s on 4 vCPUs (AMD EPYC).", "r²SCAN single point with band energies, 2 runs (6 atoms, 1,024 k-points, spin-polarised): 16 s (bands at 320 k-points) and 20 s (bands at 225 k-points) on 16 vCPUs (AMD EPYC).", "BoltzTraP2, band interpolation and Boltzmann transport, 2 runs (6 atoms, 13 bands): 22 s (225 irreducible k-points) and 26 s (90 irreducible k-points) on 4 vCPUs (AMD EPYC).", "Together these used 15 vCPU-minutes."]}}